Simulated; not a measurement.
{"formula": "Rb2NaAlSb2", "space_group": "Ibam", "property": "Bader charges", "method": {"name": "r²SCAN+rVV10, with Bader's analysis of the density", "program": "our DFT code", "known_error": "In our tests on over 100 crystals, our DFT code's and VASP's mean charges of an element differed by 0.01 e in the median, and by about 0.3 e at most, in perchlorates, where our DFT code's match a calculation with all the electrons."}, "notes": ["A Bader charge is not an oxidation state: in a salt it's usually smaller, and in an alloy it also counts how the atoms share the space.", "Our own script averages the atoms' charges, and gives any maximum of the density on a bond between two like atoms of a non-metal or metalloid to those atoms.", "The values leave out spin–orbit coupling.", "The remaining notes are on the crystal's structure and ground state.", "The gap in r²SCAN+rVV10 is typically 20 to 30% too narrow, by our tests."], "structure": {"cell": {"a": 7.178, "b": 16.209, "c": 7.017}, "sites": [["Rb", "8j", 0.2306, 0.1714, 0], ["Na", "4a", 0, 0, 0.25], ["Al", "4b", 0.5, 0, 0.25], ["Sb", "8j", 0.2057, 0.4062, 0]], "relaxed_in": "r²SCAN+rVV10", "starting_structure": "a calculated one, made by putting other elements into a structure from the Materials Project or the Crystallography Open Database and relaxing it with the learned potential PET-OMat"}, "values": {"mean_charges_e": {"Rb": 0.73, "Na": 0.79, "Al": 1.6, "Sb": -1.92}, "mean_basin_volumes_Å3": {"Rb": 32.3, "Na": 10.5, "Al": 11.5, "Sb": 58.6}}, "ground_state": {"method": "r²SCAN+rVV10", "program": "our DFT code", "energy_above_hull_meV_per_atom": 0, "magnetic_order": "none"}, "run_times": {"this_property": ["Our DFT code, r²SCAN+rVV10 single point with Bader charges (12 atoms, 120 k-points): 65 s on 4 vCPUs (Intel Xeon)."]}}